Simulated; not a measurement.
{"property": "core-level binding energies and their shifts (XPS)", "surface": "α-cristobalite SiO₂(101) with 4.9 single silanols per nm²", "species": "Al2Cl6 (aluminium trichloride dimer), after a reaction on the surface. It is split into 2 × AlCl3 (bonded to the surface's O). Within the adsorbate 2 Al–Cl bonds opened.", "structure_from": "r²SCAN+rVV10 in our DFT code relaxed it, after a search with a learned potential. That search was for the whole adsorbate and met this product on the way, so other products may lie lower, and the barrier to it wasn't calculated. In that functional it lies at -1.90 eV from the clean slab and the free adsorbate.", "series": ["Core levels of the products of the adsorption of Al2Cl6 on the metals, nitrides and oxides that meet in selective deposition, changing the surface"], "slab": "The slab was cut from the bulk crystal, with two sheets of tetrahedra. Its lowest layers are held at the bulk's places, and their cut bonds are capped with H. Its top was annealed with the learned potential PET-MAD-S 1.6, and r²SCAN+rVV10 then chose among several forms. Here its cell has 64 O, 32 Si, 16 H, 2 Al and 6 Cl in all, on 1.63 nm², which makes 0.61 of the added species per nm².", "definition": "A binding energy is the energy that takes one electron out of that atom's core shell, with the other electrons relaxed and the nuclei held, as in the main line of an X-ray photoelectron spectrum (XPS). It counts from the clean face's vacuum level, with the substrate's own lines held where they are on the clean face, as spectra are aligned in practice. A measured spectrum counts from the sample's Fermi level, and so lies several eV lower, so it's the distances between the lines here, the substrate's included, that compare with one. A shift is this line less the other, so that a positive one is a higher binding energy. Its initial-state part is the change in the depth of the shell's Kohn–Sham level without a hole, and its final-state part is the rest, which is negative where the hole is better screened. Satellites, multiplets and vibrations are left out.", "method": "Plane-wave PAW DFT in VASP 6.6.1, in r²SCAN, HSE06 and PBEsol, all on that one structure, with a cutoff of 450 eV, real-space projectors, Gaussian smearing of 0.05 eV, the Γ point, and the Coulomb kernel cut off across the vacuum. The PAW files are O, Si_GW, H, Al_GW and Cl_GW. Each energy is the difference of two self-consistent total energies, with and without the hole (ΔSCF). The hole is spherical and has no spin, and the rest of the core is frozen. The runs have no spin. The electron leaves the slab. Our own classical correction turns the thin slab, with a hole in every cell, into a thick solid with one hole. It treats the hole as a charge in a layered dielectric (after Komsa and Pasquarello, Phys. Rev. Lett. 110, 095505, 2013), whose permittivity is the slab's own answer to a field in r²SCAN. With a hole the bands' fillings are held, with few or no empty bands, so VASP's warnings of too few bands and of their order are expected. The energy is minimised until a step gains under 3 meV, or for at most 16 steps (twice, if those still gain over 30), in PBEsol from the ground state's orbitals, and then in each other functional from the last one's. That aims at the state which grows out of the ground state, though where the hole pulls an empty level down, electrons can drift into it. Charges are Bader's, from critic2, and count the hole's own. They're only a rough guide to a shift, since a hole makes its atom's basin swell, and the border between two atoms of one element moves easily. So a species' gain of Bader electrons overstates what the hole draws from the slab, most of all where its atom is bonded to the surface. A bond here is a distance within about 0.4 Å of the sum of two covalent radii.", "scale": "The calculation gives only differences, so each functional is made to match one measured line of each element, which no shift depends on: Al 2p3/2 at 72.7 eV from the Fermi level in aluminium (as given by Preobrajenski et al., 2021), with HSE06 made to match r²SCAN on AlCl3 gas instead; Cl 2p3/2 at 207.39 eV in HCl gas (as given by Beach, 1985); O 1s at 539.9 eV in H2O gas (as given by Ozaki et al., 2016); Si 2p3/2 at 107.1 eV in SiH4 gas (our estimate from the 107.3 eV that Ozaki et al., 2016 give for Si 2p, which we take for the doublet's centre). ", "known_errors": "Our lab check was on OH, water and small molecules on oxides, half of them on TiO₂. r²SCAN missed 14 measured shifts between two lines of one element in one sample by 0.30 eV on average, or 11% of their mean size (HSE06 by 0.31 eV and PBEsol by 0.29 eV), and by 1.1 at most, and had the right sign in 14 of the 14 of 0.2 eV or more. It missed 4 distances between lines of unlike elements by 0.34 eV on average, or 0.16% (HSE06 by 0.26 eV and PBEsol by 0.53 eV), and by 0.5 at most. That met our own marks. It had no case like this one, with such a species on this sort of substrate, so these values' errors may be larger. The scale of Al is set in a metallic crystal, and carries over to other materials less well. On such scales r²SCAN's binding energies of gases were off from measurements by -0.1 to +0.1 eV for Sn, -1.2 to -0.3 eV for Ti, -1.1 to -0.3 eV for Cr, +0.3 to +0.4 eV for Fe and +0.2 to +0.9 eV for Co (at most 0.3%), and no other element was tested. A distance between such a line and another element's has that error too, and shifts between like compounds should be surer. On the molecules by which we chose the PAW files, r²SCAN's shifts differed on average from those of all-electron PySCF, whose whole core relaxes, by 0.15 eV for Al (6%; 6 molecules; 0.09 eV in the final-state part alone), 0.09 eV for Cl (3%; 7 molecules; 0.03 eV in the final-state part alone), 0.03 eV for O (2%; 8 molecules; 0.05 eV in the final-state part alone) and 0.18 eV for Si (7%; 6 molecules; 0.11 eV in the final-state part alone). In tests on a few insulators and semiconductors, a line moved by 0.03 eV on average and 0.16 at most with the holes twice as far apart, at the same coverage (21 holes, in PBEsol); by 0.03 eV on average and 0.10 at most with a thicker slab (9 holes, in PBEsol); by 0.01 eV on average and 0.08 at most with a finer k-mesh (15 holes, in PBEsol); by 0.03 eV on average and 0.13 at most with a cutoff of 600 eV and exact projectors (9 holes, in r²SCAN). Between our thin slabs of one compound, the distance of the substrate's own lines from each other varies by up to about 0.4 eV (0.7 in SrTiO₃). No shift of a surface species from a free molecule was checked against measurements, and such a one also has the error of the face's vacuum level. The lines are for this coverage, and include the field of the species in the other cells. In three PBEsol tests outside metals, a quarter of the coverage moved a line by 0.14 to 0.37 eV, or 14 to 27% of the species' change to the vacuum level. A line also depends on its structure: bonds 0.02 Å shorter moved one molecule's Hf 4f by 0.22 eV.", "substrate": {"about": "Its own lines are of a hole on one atom near the clean slab's middle, which is only 4 Å under its outermost atoms, moved by their initial-state shifts to the mean of that element's atoms there.", "binding_energy_eV": {"Si 2p3/2": {"r²SCAN": 108.64, "HSE06": 108.69, "PBEsol": 108.4}, "O 1s": {"r²SCAN": 537.97, "HSE06": 537.95, "PBEsol": 537.94}}, "electronic_permittivity_in_the_slab's_middle_in_r²SCAN": 2.2, "change_of_the_vacuum_level_from_the_clean_face's_in_r²SCAN_eV": 0.86}, "lines": [{"line": "Al 2p3/2", "atom": "Al1", "which_is": "Al in AlCl3, bonded to 3 Cl, and to O of the surface", "atoms_like_it_with_itself": 2, "bond_lengths_ang": {"Cl": [2.09, 2.13, 2.14], "surface O": [1.9]}, "height_over_the_clean_face's_outermost_heavy_atom_ang": 1.5, "binding_energy_eV": {"r²SCAN": 80.77, "HSE06": 80.74, "PBEsol": 80.49}, "shifts": [{"from": "free Al2Cl6's Al bonded to 4 Cl", "eV": {"r²SCAN": -1.84, "HSE06": -1.85, "PBEsol": -1.83}, "initial-state_part_in_r²SCAN_eV": -1.32, "final-state_part_in_r²SCAN_eV": -0.52}], "in_r²SCAN": {"bader_charge_without_and_with_the_hole_e": [2.41, 2.64], "species'_gain_of_bader_electrons_with_the_hole": 0.12, "range_of_the_like_atoms'_initial-state_shifts_from_this_one_eV": [0.0, 0.07], "correction_for_the_hole's_images_already_included_eV": 2.21}}, {"line": "Cl 2p3/2", "atom": "Cl2", "which_is": "Cl in AlCl3, bonded to Al", "atoms_like_it_with_itself": 6, "bond_lengths_ang": {"Al": [2.11]}, "height_over_the_clean_face's_outermost_heavy_atom_ang": 2.5, "binding_energy_eV": {"r²SCAN": 204.78, "HSE06": 204.76, "PBEsol": 204.78}, "shifts": [{"from": "free Al2Cl6's Cl bonded to Al", "eV": {"r²SCAN": -1.38, "HSE06": -1.39, "PBEsol": -1.38}, "initial-state_part_in_r²SCAN_eV": -0.8, "final-state_part_in_r²SCAN_eV": -0.58}], "in_r²SCAN": {"bader_charge_without_and_with_the_hole_e": [-0.8, 0.04], "species'_gain_of_bader_electrons_with_the_hole": 0.08, "range_of_the_like_atoms'_initial-state_shifts_from_this_one_eV": [-0.47, 0.27], "correction_for_the_hole's_images_already_included_eV": 2.26}}, {"line": "O 1s", "atom": "O3", "which_is": "surface O bonded to H and Si, and to Al of the species", "atoms_like_it_with_itself": 2, "bond_lengths_ang": {"H": [1.0], "Si": [1.68], "species Al": [1.9]}, "hydrogen_bonds": ["donated to Cl, 2.04 Å from the H"], "height_over_the_clean_face's_outermost_heavy_atom_ang": 0.2, "binding_energy_eV": {"r²SCAN": 539.58, "HSE06": 539.57, "PBEsol": 539.45}, "shifts": [{"from": "the substrate's own line", "eV": {"r²SCAN": 1.6, "HSE06": 1.62, "PBEsol": 1.51}, "initial-state_part_in_r²SCAN_eV": 1.57, "final-state_part_in_r²SCAN_eV": 0.03}], "in_r²SCAN": {"bader_charge_without_and_with_the_hole_e": [-1.58, -0.95], "range_of_the_like_atoms'_initial-state_shifts_from_this_one_eV": [0.0, 0.26], "correction_for_the_hole's_images_already_included_eV": 2.11}}], "agreement_of_the_functionals": {"shifts_whose_sign_they_agree_on": 3, "shifts_whose_sign_they_disagree_on": 0, "their_mean_span": "0.05 eV, or 3% of the shifts' mean size"}, "clean_face's_top_atoms'_binding_energies_in_r²SCAN_eV": ["O bonded to H and Si, 0.3 Å deep: 538.52", "O bonded to 2 Si, 1.3 Å deep: 538.13", "O bonded to 2 Si, 1.9 Å deep: 538.04", "O bonded to 2 Si, 2.9 Å deep: 537.98"], "structure": {"about": "In Å, with z along the outward normal. The atoms with lines are numbered, and the rest of the species and the slab's nearest atoms follow.", "cell_ang": [[12.857, 0.0, 0.0], [-2.052, 12.692, 0.0], [0.0, 0.0, 22.0]], "atoms": ["Al1 0.00 0.00 0.00", "Cl2 -5.10 -0.43 0.97", "O3 -0.96 -0.99 -1.30", "Al -4.84 -2.14 -0.23", "Cl -6.37 -3.57 -0.32", "Cl -2.89 -3.02 -0.13", "Cl -0.68 -0.83 1.79", "Cl 2.07 -0.34 -0.37", "Cl -0.63 2.02 -0.32", "H -1.60 -1.66 -0.93", "Si -0.98 -0.58 -2.93", "O -4.84 -1.39 -1.95", "H 3.75 1.22 -1.17", "H -4.92 -0.40 -1.92", "O 0.27 0.39 -2.96", "H 0.44 4.13 -1.12", "O -2.38 0.15 -3.26", "O -0.86 -1.86 -3.90", "H -4.94 1.77 -0.77", "Si -4.91 -2.20 -3.44", "O -0.78 -4.77 -1.84", "O -4.86 1.50 -1.69", "O 4.26 1.66 -1.86", "O 0.66 4.72 -1.85", "O -4.03 -3.52 -3.34", "O -6.41 -2.61 -3.78"]}, "run_times": ["the ground state of a slab in VASP, in PBEsol and then r²SCAN and then HSE06, with its answer to a field (120 atoms): 1,256 s on 16 vCPUs (Intel Xeon).", "a core hole of a slab in VASP, in PBEsol and then r²SCAN and then HSE06, 3 runs (120 atoms): 643 to 686 s each on 16 vCPUs (AMD EPYC)."]}